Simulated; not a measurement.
{"formula": "Ta8Fe", "space_group": "I4/mmm", "property": "relaxed structure and formation energy", "method": {"name": "r²SCAN", "program": "dft", "known_error": "On magnetic metals in our tests, it missed measured formation enthalpies by 0.08 eV per atom and volumes by 2% on average. Its competing phases and elements may have used any of our builds. Put on one zero, their energies agreed within 0.13 meV per atom in nine of ten, but about one magnetic run in fifty ended in another state."}, "notes": ["A learned potential took the relaxation's first steps, and DFT finished it. No distortion of lower symmetry was looked for, except any that an order of spins or orbitals brings, so the crystal may be unstable against one.", "The values with spin–orbit coupling rest on a further run, with no atom moved and the spins started along c. All the others leave it out.", "The hull is built from a list of measured and predicted phases of these elements, in the same method. Most of those were relaxed by a learned potential and then loosely by DFT, which in a few left the potential's cell as it was.", "In our tests the cohesive energies of 22 transition metals missed by 0.4 eV per atom on average, and a compound carries its elements' errors in proportion.", "The states at the Fermi level are averaged over about 0.1 eV.", "A label such as Ta1 counts that element's sites, in the structure's order.", "The formation energy is relative to bcc Ta and ferromagnetic bcc Fe.", "Our list of phases has no other structure of this formula, so none was compared.", "r²SCAN puts the magnetic metals Cr, Fe and Co too low in energy beside many of their compounds, so one that has been made can seem unstable, most of all where that element is among its competing phases. In our tests, the formation energies of CoSb, Co₂P, Zr₂Co, HfCo₂, FeGe, FeSi and Cr₃Si lay about 0.1 to 0.2 eV per atom above measured ones, but those of Pt's alloys with Cr or Fe (CrPt₃, FePt, FePt₃ and Fe₃Pt) lay about as far below.", "r²SCAN can give a metal moments that are too large, or that the real one lacks, and can choose the wrong order."], "caution": "Some of these results are doubtful; see the notes after them.", "structure": {"cell": {"a": 9.749, "c": 3.269}, "sites": [["Ta", "8h", 0.339, 0.339, 0], ["Ta", "8i", 0.3325, 0, 0], ["Fe", "2a", 0, 0, 0]], "relaxed_in": "r²SCAN", "before_relaxation": {"source": "a calculated one from the Alexandria database", "space_group": "I4/mmm", "cell": {"a": 9.782, "c": 3.272}, "sites": [["Ta", "8h", 0.3397, 0.3397, 0], ["Ta", "8i", 0.3317, 0, 0], ["Fe", "2a", 0, 0, 0]]}}, "values": {"formation_energy_eV_per_atom": 0.022, "energy_above_hull_meV_per_atom": 51, "cohesive_energy_eV_per_atom": 7.57, "band_gap_eV": 0.0, "states_at_fermi_level_per_eV_per_atom": 1.03, "unenhanced_sommerfeld_coefficient_mJ_per_K2_per_mol_of_atoms": 2.42, "density_g_per_cm3": 16.07, "volume_Å3_per_atom": 17.26, "magnetic_order": "antiferromagnetic", "kind_of_order_is_decided_in_this_method": false, "net_moment_μB_per_formula_unit": 0.0, "formation_energy_with_spin_orbit_eV_per_atom": 0.018, "band_gap_with_spin_orbit_eV": 0.0, "states_at_fermi_level_with_spin_orbit_per_eV_per_atom": 1.04, "dimensions_of_bonding": 3, "is_polar": false, "nearest_neighbours_Å": {"Ta–Fe": 2.76, "Ta–Ta": 2.82}, "neighbours": {"Ta1": "2 Fe at 2.76 Å and 12 Ta at 2.82 to 3.31 Å", "Ta2": "13 Ta (8 at 2.82 to 2.83 and 5 at 3.27 to 3.31 Å) and 1 Fe at 3.24 Å", "Fe": "12 Ta (8 at 2.76 and 4 at 3.24 Å)"}, "shortest_distances_of_other_pairs_Å": {"Fe–Fe": 3.27}, "lowest_mixture_of_other_formulas": [{"formula": "Ta", "space_group": "P-42_1m", "share_of_atoms": 0.759, "formation_energy_eV_per_atom": -0.01, "lies_below_the_elements_reference": true, "structure_is_from": "the Materials Project"}, {"formula": "Ta7Fe6", "space_group": "R-3m", "share_of_atoms": 0.241, "formation_energy_eV_per_atom": -0.089, "structure_is_from": "the Materials Project"}], "energy_above_that_mixture_meV_per_atom": 51}, "notes_on_the_results": {"notes": ["The relaxed crystal is itself among the listed phases, one from Alexandria.", "The magnetic order is undecided, since the lowest states are too close to rank with confidence.", "In its magnetic order, a distortion strains the crystal by up to 0.2%, which is averaged out in the structure that is given."]}, "run_times": {"relaxation_and_ground_state": ["The learned potential PET-OMat, first guess at the structure, which DFT may not use (9 atoms): 18 s on 4 vCPUs (AMD EPYC).", "r²SCAN single point, 8 runs (9 atoms): from 10 s (375 k-points, light settings) to 47 s (648 k-points, spin-polarised) on 4 vCPUs (AMD EPYC), summing to 2.6 min.", "r²SCAN single point, 10 runs (spin-polarised): from 12 s (18 atoms, 160 k-points, light settings) to 59 s (36 atoms, 96 k-points, light settings) on 16 vCPUs (AMD EPYC), summing to 4.5 min.", "r²SCAN relaxation, 2 runs (spin-polarised): 15 s (9 atoms, 375 k-points, 6 steps) and 25 s (18 atoms, 160 k-points, 5 steps) on 16 vCPUs (AMD EPYC).", "r²SCAN single point with band energies (18 atoms, 324 k-points, bands at 153 k-points, spin-polarised): 65 s on 16 vCPUs (AMD EPYC).", "r²SCAN single point with density of states (18 atoms, 96 k-points, 768-point k-mesh for the density of states, spin-polarised): 33 s on 16 vCPUs (AMD EPYC).", "r²SCAN+SOC single point with density of states (18 atoms, 96 k-points, 768-point k-mesh for the density of states): 2.3 min on 16 vCPUs (AMD EPYC).", "Together these used 2.6 vCPU-hours."]}}